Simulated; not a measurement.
{"formula": "InGa2AlO6", "space_group": "C2/c", "property": "relaxed structure and formation energy", "method": {"name": "r²SCAN", "program": "dft", "known_error": "On oxides and halides in our tests, it missed measured formation enthalpies by 0.07 eV per atom and volumes by 1% on average. Its competing phases and elements may have used one too. Put on one zero, their energies agreed within 0.13 meV per atom in nine of ten, but about one magnetic run in fifty ended in another state."}, "notes": ["A learned potential took the relaxation's first steps, and DFT finished it. No distortion of lower symmetry was looked for, except any that an order of spins or orbitals brings, so the crystal may be unstable against one.", "The hull is built from a list of measured and predicted phases of these elements, in the same method. Most of those were relaxed by a learned potential and then loosely by DFT, which in a few left the potential's cell as it was.", "A label such as O1 counts that element's sites, in the structure's order.", "Our list of phases has no other structure of this formula, so none was compared.", "The gap in r²SCAN is typically 20 to 30% too narrow, by our tests."], "structure": {"cell": {"a": 9.428, "b": 8.991, "c": 5.25, "beta": 98.16}, "sites": [["In", "4e", 0, 0.0942, 0.25], ["Ga", "8f", 0.1839, 0.4078, 0.2956], ["Al", "4e", 0, 0.7224, 0.25], ["O", "8f", 0.1054, 0.2638, 0.0769], ["O", "8f", 0.1162, 0.102, 0.6391], ["O", "8f", 0.1315, 0.4135, 0.6269]], "relaxed_in": "r²SCAN", "before_relaxation": {"source": "a calculated one from the Alexandria database", "space_group": "C2/c", "cell": {"a": 9.54, "b": 9.112, "c": 5.31, "beta": 98.22}, "sites": [["In", "4e", 0, 0.0943, 0.25], ["Ga", "8f", 0.1834, 0.4077, 0.2953], ["Al", "4e", 0, 0.7219, 0.25], ["O", "8f", 0.105, 0.2641, 0.0762], ["O", "8f", 0.1162, 0.1025, 0.6401], ["O", "8f", 0.1316, 0.4134, 0.6272]]}}, "values": {"formation_energy_eV_per_atom": -2.296, "energy_above_hull_meV_per_atom": 38, "cohesive_energy_eV_per_atom": 5.17, "band_gap_eV": 2.75, "gap_is_direct": false, "least_direct_gap_eV": 2.79, "density_g_per_cm3": 5.69, "volume_Å3_per_atom": 11.01, "magnetic_order": "none", "dimensions_of_bonding": 3, "is_polar": false, "nearest_neighbours_Å": {"Ga–O": 1.82, "Al–O": 1.86, "In–O": 2.1}, "neighbours": {"In": "6 O (2 at 2.10, 2 at 2.18 and 2 at 2.20 Å) [InO₆ octahedron, angles 73 to 101°]", "Ga": "4 O (1 at 1.82 and 3 at 1.87 Å) [GaO₄ tetrahedron, angles 103 to 118°]", "Al": "6 O (2 at 1.86, 2 at 1.92 and 2 at 2.05 Å) [AlO₆ octahedron, uneven bonds, angles 79 to 101°]", "O1": "1 Ga at 1.82 Å, 1 Al at 1.86 Å (Ga–O–Al 131°) and 1 In at 2.10 Å", "O2": "1 Ga at 1.87 Å, 1 Al at 2.05 Å and 2 In at 2.18 and 2.20 Å", "O3": "2 Ga at 1.87 Å and 1 Al at 1.92 Å"}, "shortest_distances_of_other_pairs_Å": {"In–Al": 3.1, "Ga–Ga": 3.1, "In–In": 3.12, "In–Ga": 3.3, "Ga–Al": 3.31}, "lowest_mixture_of_other_formulas": [{"formula": "InGaO3", "space_group": "P6_3/mmc", "share_of_atoms": 0.5, "formation_energy_eV_per_atom": -1.971, "structure_is_from": "the Materials Project"}, {"formula": "Al2O3", "space_group": "R-3c", "share_of_atoms": 0.25, "formation_energy_eV_per_atom": -3.308, "structure_is_from": "the Materials Project"}, {"formula": "Ga2O3", "space_group": "C2/m", "share_of_atoms": 0.25, "formation_energy_eV_per_atom": -2.087, "structure_is_from": "the Materials Project"}], "energy_above_that_mixture_meV_per_atom": 38}, "notes_on_the_results": {"notes": ["Through its 6 O, In shares edges with 2 In and 3 Al, and corners with 6 Ga. Through its 4 O, Ga shares corners with 3 In, 2 Ga (Ga–O–Ga 112°) and 4 Al. Through its 6 O, Al shares edges with 3 In, and corners with 8 Ga.", "The formation energy is relative to tetragonal In, α-Ga, fcc Al and O₂ molecules.", "No moments survive from a start with parallel spins.", "The band gap is indirect, from a point near k = (0, 0.75, 0) to Γ. The least direct gap lies at Γ. Here k is in the reciprocal axes of the conventional cell."]}, "run_times": {"relaxation_and_ground_state": ["The learned potential PET-MAD, first guess at the structure, which DFT may not use (20 atoms): 18 s on 4 vCPUs (Intel Xeon).", "r²SCAN single point, 2 runs (20 atoms): 10 s (48 k-points, spin-polarised) and 26 s (196 k-points) on 4 vCPUs.", "r²SCAN relaxation (20 atoms, 48 k-points, 5 steps): 10 s on 4 vCPUs (AMD EPYC).", "r²SCAN single point with band energies, 2 runs (20 atoms, 48 k-points): 15 s (bands at 15 k-points) and 20 s (bands at 79 k-points) on 4 vCPUs (Intel Xeon).", "Together these used 6.6 vCPU-minutes."]}}